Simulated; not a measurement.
{"material": "amorphous Ti₀.₇Si₀.₃O₂ on monolayer WS₂", "family": "amorphous insulators on monolayer channels", "design": {"channel": "WS2", "host": "Ti", "guest": "Si", "share": 0.3, "nitrogen": 0}, "what": "one periodic stack of amorphous Ti₀.₇Si₀.₃O₂ and monolayer WS₂, with two interfaces", "formula": "Ti28W12H8O84S24Si12", "method": "A stack is periodic, with one perfect trigonal prismatic sheet of 12 formula units between the two faces of a film of the insulator. The film was melted and quenched alone by the learned potential PET-MAD, with every mass set to 25 u, and four hydrogens on each face, which extra anions balance (two H₂O in an oxide). Restraints kept it within 21 Å, the anions apart, and each hydrogen on an anion near its face. That potential, with D3's dispersion, laid the sheet on the film and set the stack's height. Then r²SCAN+rVV10 relaxed its atoms for up to about eight steps at Γ, and r²SCAN at one other k-point lined up the sheet and the film's middle by the potentials at their atoms. The insulator's edges are medians over 6 cells of the glass alone, which PET-MAD quenched and r²SCAN relaxed. They are from PBE0 with 1/ε∞ of exact exchange, in one snapshot of PET-MAD's zero-point and 300 K vibrations. The sheet is cut from the 2H crystal, as r²SCAN+rVV10 relaxes that. Its edges are the free sheet's in HSE06, each moved as spin–orbit coupling moves r²SCAN's. The code is our DFT code, but for the crystal, the spin–orbit shifts and the glass's ε∞, which are VASP's.", "check_against_measurements": {"summary": "This method failed its check, against 20 barriers for holes by photoemission on MoS₂ and WS₂ of one or more layers. A change of insulator was 1.31 eV off (root mean square), where 0.5 was allowed and predicting no change gives 1.28. The values were 1.0 eV off, and the worst, one each of TiO₂ and ZnO, 2.5 eV. Three changes of channel on silica were 0.95 eV off, against 0.57. Six conduction edges by internal photoemission were from 0.4 eV too low to 1.4 eV too high. These figures are from before hydrogen was tethered to the anions in the melt. The channel's gap, which the barrier for electrons subtracts, is unchecked, as are the density, the permittivity and the bonds.", "properties": {}}, "caveats": ["The barriers rest on the dipoles of the film's faces, which the potential and the assumed amount of hydrogen set, and the standard errors leave that out. The potential feels no long-range field, and nothing keeps a film unpolarised. So a stack's barriers are for the film's middle, between faces whose own can differ by 2 eV. An insulator that is grown on a sheet may meet it quite differently, and its screening of the sheet's gap isn't included.", "A stack has a gap if r²SCAN gives it over 0.3 eV at its one k-point. The others are averaged in, and the mean is unsound if they are the majority.", "By our own rule, a cell is partly crystallised if its cations' strongest Bragg peak is over half a perfect crystal's. Glassy ones have 0.15 to 0.4 of it, and some lie between.", "The hybrid's gaps of these glasses can miss those of real films by about 2 eV either way. Silica's is 9.9 eV against a measured 8.9 (Afanas'ev and Stesmans, 2000).", "The quick quench leaves defects in some films, such as molecules of water, or silicon with under four anions."], "this_stack": {"electron_barrier_ev": 0.949, "hole_barrier_ev": 2.862, "r2scan_gap_at_one_k_point_ev": 2.019}, "mean_of_all_stacks": {"electron_barrier_ev": 0.587, "hole_barrier_ev": 3.224, "percent_with_a_gap": 100.0}, "partly_crystallised": false, "strongest_bragg_peak_of_the_cations": 0.312, "closest_pair_across_without_hydrogen": {"atoms": "S–O", "angstrom": 3.0}, "hydrogens_on_no_anion": 0, "oxygens_with_two_or_more_hydrogens": 0, "silicons_with_under_four_anions": 0, "quench_ps": 15.0, "structure_from_learned_potential": {"lattice_angstrom": [[10.97, 0.0, 0.0], [-5.485, 9.5, 0.0], [0.0, 0.0, 25.793]], "sites_fractional": [["W", 0.1934, 0.6916, 0.0564], ["S", 0.8595, 0.3573, 0.9962], ["S", 0.8605, 0.3598, 0.1174], ["W", 0.3592, 0.0237, 0.0576], ["S", 0.0269, 0.6918, 0.9958], ["S", 0.0266, 0.6914, 0.1168], ["W", 0.193, 0.191, 0.057], ["S", 0.8604, 0.8588, 0.9958], ["S", 0.8591, 0.8575, 0.117], ["W", 0.3596, 0.5245, 0.0565], ["S", 0.0268, 0.1913, 0.9962], ["S", 0.026, 0.1916, 0.1174], ["W", 0.5264, 0.8581, 0.057], ["S", 0.193, 0.5246, 0.9959], ["S", 0.1932, 0.5256, 0.117], ["W", 0.527, 0.3596, 0.0572], ["S", 0.1945, 0.0252, 0.9965], ["S", 0.193, 0.0246, 0.1177], ["W", 0.6933, 0.6918, 0.0559], ["S", 0.3602, 0.3573, 0.9963], ["S", 0.3598, 0.3588, 0.1173], ["W", 0.8597, 0.0249, 0.0567], ["S", 0.5259, 0.6917, 0.9958], ["S", 0.5269, 0.691, 0.1169], ["W", 0.6948, 0.1911, 0.0575], ["S", 0.3605, 0.8589, 0.9964], ["S", 0.3594, 0.857, 0.1176], ["W", 0.8602, 0.5248, 0.0562], ["S", 0.528, 0.1924, 0.9986], ["S", 0.5268, 0.1918, 0.1176], ["W", 0.0268, 0.8585, 0.0566], ["S", 0.6926, 0.5241, 0.9957], ["S", 0.6957, 0.5278, 0.116], ["W", 0.0263, 0.3579, 0.0567], ["S", 0.6926, 0.0245, 0.9963], ["S", 0.6929, 0.0237, 0.1178], ["Ti", 0.3305, 0.8854, 0.3951], ["O", 0.0435, 0.2172, 0.7822], ["O", 0.8047, 0.1369, 0.6082], ["O", 0.8725, 0.4057, 0.5811], ["O", 0.28, 0.2686, 0.3451], ["O", 0.4697, 0.9827, 0.6925], ["O", 0.478, 0.7545, 0.2891], ["O", 0.4128, 0.1009, 0.892], ["O", 0.0723, 0.1534, 0.5491], ["O", 0.2933, 0.4893, 0.5782], ["O", 0.6193, 0.3216, 0.6247], ["O", 0.6899, 0.507, 0.7129], ["O", 0.1528, 0.466, 0.4782], ["O", 0.4152, 0.7709, 0.5605], ["O", 0.7786, 0.493, 0.2777], ["Ti", 0.311, 0.7652, 0.8312], ["O", 0.4556, 0.9516, 0.3406], ["O", 0.8376, 0.6259, 0.5849], ["Si", 0.8759, 0.112, 0.7646], ["O", 0.2566, 0.1135, 0.7371], ["Ti", 0.3581, 0.9936, 0.7366], ["O", 0.704, 0.0056, 0.2966], ["Ti", 0.8463, 0.9935, 0.3271], ["O", 0.2519, 0.7163, 0.6477], ["Si", 0.8923, 0.5379, 0.3244], ["Ti", 0.7963, 0.4351, 0.646], ["Ti", 0.104, 0.2219, 0.3738], ["O", 0.137, 0.1, 0.6453], ["O", 0.5273, 0.7938, 0.6453], ["Ti", 0.3627, 0.1691, 0.3366], ["Ti", 0.0555, 0.8702, 0.3367], ["Ti", 0.543, 0.0968, 0.8493], ["O", 0.5637, 0.6709, 0.8556], ["O", 0.219, 0.0061, 0.308], ["O", 0.7474, 0.6738, 0.4483], ["Ti", 0.5316, 0.6547, 0.3307], ["O", 0.3069, 0.6005, 0.8194], ["O", 0.1212, 0.6485, 0.5445], ["Si", 0.7279, 0.5193, 0.7763], ["Si", 0.6216, 0.6049, 0.6917], ["O", 0.8719, 0.9698, 0.4841], ["Ti", 0.7721, 0.0915, 0.4529], ["O", 0.0201, 0.6996, 0.3158], ["O", 0.1778, 0.7287, 0.8789], ["O", 0.7879, 0.182, 0.7868], ["O", 0.8715, 0.1065, 0.7028], ["Ti", 0.4726, 0.6387, 0.6039], ["O", 0.884, 0.2374, 0.4974], ["O", 0.7987, 0.4256, 0.7876], ["Si", 0.8314, 0.3222, 0.8216], ["O", 0.9813, 0.9222, 0.7203], ["O", 0.8171, 0.5459, 0.3775], ["O", 0.9638, 0.6074, 0.6755], ["O", 0.653, 0.0231, 0.5211], ["O", 0.7502, 0.7284, 0.6586], ["O", 0.5618, 0.5323, 0.2935], ["Ti", 0.1834, 0.2544, 0.6019], ["O", 0.6364, 0.8814, 0.4426], ["Si", 0.9829, 0.9906, 0.5298], ["O", 0.6272, 0.2524, 0.5269], ["Si", 0.6108, 0.4256, 0.2722], ["Ti", 0.4783, 0.5516, 0.8017], ["Ti", 0.2211, 0.0479, 0.4571], ["O", 0.7167, 0.2504, 0.8683], ["Ti", 0.9363, 0.5672, 0.5426], ["O", 0.1269, 0.3914, 0.3808], ["O", 0.4268, 0.0282, 0.595], ["O", 0.0108, 0.1474, 0.3121], ["O", 0.1248, 0.5289, 0.7369], ["O", 0.9441, 0.9056, 0.3817], ["Ti", 0.2631, 0.5516, 0.4181], ["O", 0.2961, 0.391, 0.78], ["O", 0.3782, 0.1523, 0.5009], ["Si", 0.7616, 0.5358, 0.4355], ["O", 0.8125, 0.9577, 0.7904], ["O", 0.1908, 0.8982, 0.6879], ["O", 0.9201, 0.8848, 0.2856], ["Ti", 0.4193, 0.8712, 0.6292], ["Ti", 0.7871, 0.843, 0.4259], ["O", 0.0685, 0.3036, 0.6416], ["Ti", 0.5033, 0.8555, 0.4941], ["O", 0.6086, 0.3961, 0.4403], ["O", 0.1657, 0.8928, 0.403], ["Si", 0.7804, 0.7361, 0.5963], ["O", 0.2938, 0.2347, 0.8559], ["O", 0.0762, 0.9955, 0.8182], ["O", 0.9988, 0.4047, 0.8344], ["O", 0.263, 0.8129, 0.7679], ["O", 0.4838, 0.905, 0.852], ["Ti", 0.4724, 0.2033, 0.5755], ["O", 0.8702, 0.0866, 0.3941], ["O", 0.8723, 0.5355, 0.477], ["Ti", 0.1473, 0.4385, 0.7878], ["Ti", 0.2454, 0.5829, 0.5293], ["O", 0.6314, 0.6846, 0.5664], ["O", 0.156, 0.1541, 0.4335], ["O", 0.5789, 0.4602, 0.8066], ["Si", 0.1333, 0.0092, 0.6929], ["O", 0.2495, 0.697, 0.3919], ["O", 0.9414, 0.4238, 0.3242], ["O", 0.8467, 0.324, 0.6789], ["O", 0.8394, 0.6809, 0.7921], ["O", 0.6639, 0.1623, 0.43], ["O", 0.898, 0.8911, 0.5789], ["O", 0.4159, 0.5645, 0.3829], ["O", 0.5762, 0.3973, 0.2104], ["O", 0.3947, 0.1223, 0.4035], ["O", 0.0898, 0.9418, 0.5066], ["O", 0.525, 0.2727, 0.3007], ["O", 0.5728, 0.6518, 0.7443], ["Si", 0.9041, 0.2204, 0.6569], ["O", 0.3565, 0.2719, 0.5902], ["Ti", 0.133, 0.6873, 0.6994], ["O", 0.4004, 0.9202, 0.4615], ["Ti", 0.5436, 0.2153, 0.4578], ["O", 0.49, 0.9702, 0.2375], ["Ti", 0.2012, 0.1827, 0.7968], ["Si", 0.5317, 0.9224, 0.2915], ["O", 0.4877, 0.5256, 0.654], ["O", 0.6954, 0.7963, 0.3574], ["O", 0.4745, 0.1111, 0.7892], ["O", 0.3893, 0.6624, 0.4758], ["Ti", 0.767, 0.2051, 0.5497], ["Ti", 0.9181, 0.8724, 0.7853], ["H", 0.4991, 0.062, 0.2386], ["H", 0.9654, 0.9309, 0.2537], ["H", 0.4884, 0.3877, 0.199], ["H", 0.0134, 0.4239, 0.3463], ["H", 0.5593, 0.7555, 0.8618], ["H", 0.3315, 0.1802, 0.8739], ["H", 0.4354, 0.1181, 0.9288], ["H", 0.0922, 0.6388, 0.8813]]}, "structure_after_r2scan": {"lattice_angstrom": [[10.97, 0.0, 0.0], [-5.485, 9.5, 0.0], [0.0, 0.0, 25.793]], "sites_fractional": [["W", 0.2206, 0.7342, 0.0537], ["S", 0.8879, 0.4011, 0.9929], ["S", 0.8879, 0.4013, 0.1148], ["W", 0.387, 0.067, 0.054], ["S", 0.0536, 0.7343, 0.9931], ["S", 0.054, 0.7342, 0.1147], ["W", 0.2206, 0.2342, 0.0539], ["S", 0.8878, 0.9014, 0.9928], ["S", 0.8872, 0.901, 0.1146], ["W", 0.3874, 0.5682, 0.0537], ["S", 0.0544, 0.2344, 0.9928], ["S", 0.0539, 0.2344, 0.1146], ["W", 0.554, 0.9011, 0.054], ["S", 0.2208, 0.5677, 0.9927], ["S", 0.2208, 0.568, 0.1146], ["W", 0.5547, 0.4024, 0.0542], ["S", 0.2202, 0.0676, 0.9932], ["S", 0.2207, 0.0675, 0.1148], ["W", 0.721, 0.7347, 0.0535], ["S", 0.3876, 0.4012, 0.9931], ["S", 0.3869, 0.4015, 0.1145], ["W", 0.8875, 0.0678, 0.0537], ["S", 0.5539, 0.7349, 0.9928], ["S", 0.5543, 0.7345, 0.1146], ["W", 0.7221, 0.2342, 0.054], ["S", 0.3874, 0.9006, 0.993], ["S", 0.3868, 0.9005, 0.1147], ["W", 0.8873, 0.5677, 0.0538], ["S", 0.556, 0.2364, 0.9944], ["S", 0.5545, 0.2337, 0.1144], ["W", 0.054, 0.901, 0.0539], ["S", 0.7208, 0.5679, 0.9927], ["S", 0.7221, 0.5695, 0.1144], ["W", 0.0544, 0.4012, 0.0537], ["S", 0.7206, 0.0674, 0.9929], ["S", 0.721, 0.0674, 0.1149], ["Ti", 0.3209, 0.8677, 0.3961], ["O", 0.0394, 0.2067, 0.7813], ["O", 0.7994, 0.1275, 0.6076], ["O", 0.8652, 0.3973, 0.5823], ["O", 0.2882, 0.265, 0.3422], ["O", 0.4631, 0.9719, 0.6936], ["O", 0.4622, 0.7321, 0.2939], ["O", 0.4089, 0.0949, 0.8933], ["O", 0.0657, 0.1446, 0.5497], ["O", 0.2851, 0.4781, 0.5797], ["O", 0.6121, 0.3099, 0.625], ["O", 0.6834, 0.4955, 0.7135], ["O", 0.1415, 0.451, 0.48], ["O", 0.4045, 0.7588, 0.5627], ["O", 0.7745, 0.4821, 0.2792], ["Ti", 0.304, 0.7548, 0.8316], ["O", 0.4478, 0.9381, 0.342], ["O", 0.8302, 0.6183, 0.5852], ["Si", 0.8722, 0.1018, 0.7638], ["O", 0.2508, 0.1035, 0.7372], ["Ti", 0.3514, 0.9823, 0.7376], ["O", 0.692, 0.9845, 0.2967], ["Ti", 0.8345, 0.9767, 0.329], ["O", 0.2431, 0.704, 0.6483], ["Si", 0.8867, 0.5278, 0.3262], ["Ti", 0.7891, 0.4229, 0.6477], ["Ti", 0.1152, 0.2153, 0.3706], ["O", 0.133, 0.091, 0.6454], ["O", 0.5178, 0.7817, 0.6472], ["Ti", 0.3618, 0.155, 0.3351], ["Ti", 0.0464, 0.8563, 0.3381], ["Ti", 0.5348, 0.0843, 0.8501], ["O", 0.5563, 0.6584, 0.8571], ["O", 0.2097, 0.9938, 0.3098], ["O", 0.7417, 0.6657, 0.4511], ["Ti", 0.522, 0.6362, 0.3347], ["O", 0.3005, 0.5908, 0.8201], ["O", 0.1127, 0.6403, 0.5445], ["Si", 0.7221, 0.508, 0.7771], ["Si", 0.6143, 0.5934, 0.6931], ["O", 0.8609, 0.9613, 0.4861], ["Ti", 0.7571, 0.0777, 0.4542], ["O", 0.0184, 0.6877, 0.317], ["O", 0.1694, 0.7204, 0.8781], ["O", 0.7847, 0.1737, 0.7844], ["O", 0.867, 0.0936, 0.7019], ["Ti", 0.4637, 0.627, 0.6057], ["O", 0.8715, 0.2278, 0.4975], ["O", 0.7933, 0.4147, 0.7881], ["Si", 0.8258, 0.3097, 0.8211], ["O", 0.9763, 0.9117, 0.7207], ["O", 0.812, 0.5432, 0.3784], ["O", 0.9563, 0.5955, 0.6759], ["O", 0.6396, 0.0138, 0.5225], ["O", 0.7421, 0.7177, 0.6598], ["O", 0.5557, 0.5151, 0.2986], ["Ti", 0.1781, 0.2458, 0.6023], ["O", 0.6218, 0.8661, 0.4454], ["Si", 0.9736, 0.9813, 0.531], ["O", 0.6187, 0.2459, 0.5268], ["Si", 0.607, 0.415, 0.2721], ["Ti", 0.4714, 0.5387, 0.8033], ["Ti", 0.211, 0.0324, 0.457], ["O", 0.7106, 0.2347, 0.8675], ["Ti", 0.9271, 0.5574, 0.5432], ["O", 0.1242, 0.3786, 0.3811], ["O", 0.4207, 0.0187, 0.5955], ["O", 0.004, 0.1301, 0.3146], ["O", 0.1195, 0.519, 0.7372], ["O", 0.9355, 0.8919, 0.384], ["Ti", 0.2554, 0.5362, 0.4204], ["O", 0.2909, 0.3816, 0.7804], ["O", 0.3682, 0.1383, 0.5002], ["Si", 0.7535, 0.5275, 0.4363], ["O", 0.8089, 0.9484, 0.7904], ["O", 0.1851, 0.8882, 0.6877], ["O", 0.9049, 0.8616, 0.289], ["Ti", 0.4105, 0.8597, 0.63], ["Ti", 0.7789, 0.8343, 0.4276], ["O", 0.0628, 0.2946, 0.642], ["Ti", 0.4916, 0.8436, 0.4962], ["O", 0.5993, 0.3878, 0.4392], ["O", 0.1574, 0.8788, 0.4044], ["Si", 0.7727, 0.7273, 0.5976], ["O", 0.287, 0.2262, 0.857], ["O", 0.0725, 0.9855, 0.818], ["O", 0.993, 0.3917, 0.8344], ["O", 0.254, 0.8011, 0.7682], ["O", 0.4766, 0.8932, 0.8528], ["Ti", 0.4667, 0.1943, 0.576], ["O", 0.8421, 0.0579, 0.3949], ["O", 0.8606, 0.5201, 0.4779], ["Ti", 0.1424, 0.4287, 0.7883], ["Ti", 0.2341, 0.57, 0.5308], ["O", 0.623, 0.6759, 0.5679], ["O", 0.1493, 0.1406, 0.4315], ["O", 0.5729, 0.448, 0.8073], ["Si", 0.1281, 0.9996, 0.6932], ["O", 0.2409, 0.68, 0.3924], ["O", 0.93, 0.4093, 0.3287], ["O", 0.8394, 0.3109, 0.6795], ["O", 0.8338, 0.6697, 0.7922], ["O", 0.6492, 0.1477, 0.4305], ["O", 0.8899, 0.8832, 0.5805], ["O", 0.4112, 0.5475, 0.3886], ["O", 0.5775, 0.4049, 0.2102], ["O", 0.3876, 0.1114, 0.4028], ["O", 0.078, 0.9305, 0.5066], ["O", 0.5207, 0.2559, 0.2966], ["O", 0.5653, 0.6397, 0.7456], ["Si", 0.8979, 0.2086, 0.6568], ["O", 0.3515, 0.2648, 0.5888], ["Ti", 0.126, 0.6768, 0.7002], ["O", 0.3867, 0.9056, 0.4628], ["Ti", 0.5332, 0.2069, 0.4574], ["O", 0.473, 0.942, 0.2391], ["Ti", 0.1961, 0.1725, 0.7973], ["Si", 0.5192, 0.9007, 0.2932], ["O", 0.4803, 0.5136, 0.6554], ["O", 0.6841, 0.7829, 0.36], ["O", 0.4656, 0.1004, 0.7903], ["O", 0.3772, 0.6489, 0.4785], ["Ti", 0.7575, 0.1968, 0.5503], ["Ti", 0.913, 0.862, 0.7858], ["H", 0.5036, 0.0401, 0.2343], ["H", 0.9331, 0.885, 0.2533], ["H", 0.4921, 0.4017, 0.1993], ["H", 0.0049, 0.4113, 0.3495], ["H", 0.5466, 0.7378, 0.8674], ["H", 0.3237, 0.1698, 0.8744], ["H", 0.4478, 0.1361, 0.9271], ["H", 0.0861, 0.6298, 0.8834]]}, "definitions": "The barrier for holes is the channel's valence edge less the insulator's, and that for electrons is the insulator's conduction edge less the channel's. By our own rule, the glass's valence edge passes over one filled level for every 20 anions, which in oxides usually puts it 0.2 to 0.7 eV under the highest, and with nitrogen can put it further. Its conduction edge passes over up to as many empty levels that are spread over fewer than ten atoms.", "run_times": ["r²SCAN and HSE06 on the channel in our DFT code, 2 runs (3 to 12 atoms): 22 to 28 s each on 16 vCPUs (AMD EPYC, Intel Xeon).", "melt, quench and vibrations of the glass with PET-MAD, 6 runs (108 atoms): 1,566 to 6,342 s each on 4 vCPUs (AMD EPYC, Intel Xeon).", "r²SCAN relaxation of the glass in our DFT code, 6 runs (108 atoms): 240 to 844 s each on 16 vCPUs (AMD EPYC, Intel Xeon).", "levels of the glass in our DFT code, once with HSE06 and twice with dielectric-dependent PBE0, 6 runs (108 atoms): 323 to 597 s each on 16 vCPUs (AMD EPYC, Intel Xeon).", "melt and quench of the film with PET-MAD, 16 runs (132 atoms): 2,001 to 2,601 s each on 4 vCPUs (AMD EPYC).", "relaxation of the sheet on the film with PET-MAD and D3, 16 runs (168 atoms): 428 to 1,498 s each on 4 vCPUs (AMD EPYC).", "r²SCAN+rVV10 relaxation of the stack in our DFT code, 16 runs (168 atoms): 64 to 154 s each on 16 vCPUs (AMD EPYC, Intel Xeon)."]}